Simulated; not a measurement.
{"formula": "BaPd2GeAs", "space_group": "I4/mmm", "property": "relaxed structure and formation energy", "method": {"name": "r²SCAN", "program": "dft", "known_error": "On compounds other than oxides and halides in our tests, it missed measured formation enthalpies by 0.06 eV per atom and volumes by 1.6% on average. Its competing phases and elements may have used any of our builds. Put on one zero, their energies agreed within 0.13 meV per atom in nine of ten, but about one magnetic run in fifty ended in another state."}, "notes": ["A learned potential took the relaxation's first steps, and DFT finished it. No distortion of lower symmetry was looked for, except any that an order of spins or orbitals brings, so the crystal may be unstable against one.", "The hull is built from a list of measured and predicted phases of these elements, in the same method. Most of those were relaxed by a learned potential and then loosely by DFT, which in a few left the potential's cell as it was.", "In our tests the cohesive energies of 22 transition metals missed by 0.4 eV per atom on average, and a compound carries its elements' errors in proportion.", "The states at the Fermi level are averaged over about 0.1 eV.", "A label such as Pd1 counts that element's sites, in the structure's order.", "Our list of phases has no other structure of this formula, so none was compared."], "values": {"formation_energy_eV_per_atom": -0.782, "energy_above_hull_meV_per_atom": 53, "cohesive_energy_eV_per_atom": 4.18, "band_gap_eV": 0.0, "states_at_fermi_level_per_eV_per_atom": 0.38, "unenhanced_sommerfeld_coefficient_mJ_per_K2_per_mol_of_atoms": 0.89, "density_g_per_cm3": 7.84, "volume_Å3_per_atom": 21.07, "magnetic_order": "none", "dimensions_of_bonding": 3, "is_polar": false, "nearest_neighbours_Å": {"Pd–Ge": 2.55, "Pd–As": 2.63, "Ba–As": 3.37}, "neighbours": {"Ba": "4 As at 3.37 Å, 8 Pd (4 at 3.42 and 4 at 3.47 Å) and 4 Ge at 3.52 Å", "Pd1": "4 As at 2.63 Å and 4 Pd at 3.14 Å", "Pd2": "4 Ge at 2.55 Å and 1 As at 2.67 Å", "Ge": "4 Pd at 2.55 Å, 4 Ge at 3.14 Å and 4 Ba at 3.52 Å", "As": "5 Pd (4 at 2.63 and 1 at 2.67 Å), 1 As at 2.80 Å and 4 Ba at 3.37 Å"}, "lowest_mixture_of_other_formulas": [{"formula": "Pd2Ge", "space_group": "P-62m", "share_of_atoms": 0.5, "formation_energy_eV_per_atom": -0.522, "structure_is_from": "the Materials Project"}, {"formula": "Ba4GeAs4", "space_group": "P-43n", "share_of_atoms": 0.3, "formation_energy_eV_per_atom": -1.202, "structure_is_from": "the Materials Project"}, {"formula": "BaPdAs", "space_group": "P-6m2", "share_of_atoms": 0.2, "formation_energy_eV_per_atom": -1.069, "structure_is_from": "the Materials Project"}], "energy_above_that_mixture_meV_per_atom": 53}, "structure": {"cell": {"a": 4.447, "c": 21.308}, "sites": [["Ba", "4e", 0, 0, 0.1221], ["Pd", "4c", 0, 0.5, 0], ["Pd", "4e", 0, 0, 0.3087], ["Ge", "4d", 0, 0.5, 0.25], ["As", "4e", 0, 0, 0.4342]], "relaxed_in": "r²SCAN", "before_relaxation": {"source": "a calculated one, made by putting other elements into a structure from the Materials Project or the Crystallography Open Database and relaxing it with the learned potential PET-OMat", "space_group": "I4/mmm", "cell": {"a": 4.46, "c": 21.611}, "sites": [["Ba", "4e", 0, 0, 0.1224], ["Pd", "4c", 0, 0.5, 0], ["Pd", "4e", 0, 0, 0.3106], ["Ge", "4d", 0, 0.5, 0.25], ["As", "4e", 0, 0, 0.4333]]}}, "notes_on_the_results": {"notes": ["Through its 4 As, Ba shares edges with 4 Ba and 4 Pd, and corners with 4 Ba (Ba–As–Ba 138°) and 12 Pd. Through its 4 As, Pd1 shares edges with 4 Ba and 6 Pd, and corners with 8 Ba and 4 Pd (Pd–As–Pd 122°). Through its 1 As, Pd2 shares corners with 4 Ba and 4 Pd (Pd–As–Pd 122°). That count leaves out Ge.", "The formation energy is relative to bcc Ba, fcc Pd (ferromagnetic in r²SCAN, unlike the real metal; the moments lower that metal by about 10 meV per Pd atom), diamond Ge and black As (not its usual form).", "No lower state came from starting with parallel spins."]}, "run_times": {"relaxation_and_ground_state": ["r²SCAN single point, 5 runs (10 atoms): from 10 s (144 k-points, spin-polarised, light settings) to 25 s (512 k-points) on 4 vCPUs (AMD EPYC), summing to 76 s.", "r²SCAN relaxation (10 atoms, 243 k-points, 4 steps): 7 s on 16 vCPUs (AMD EPYC).", "r²SCAN single point with band energies (10 atoms, 243 k-points, bands at 127 k-points): 15 s on 16 vCPUs (AMD EPYC).", "Together these used 11 vCPU-minutes."]}}